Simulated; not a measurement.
{"formula": "PbInMoF6", "space_group": "P-31c", "property": "magnetic ground state among collinear orders", "method": {"name": "r²SCAN+U (U = 2.7 eV on Mo)", "program": "dft", "known_error": "On oxides and halides with a U in our tests, it told rightly whether a magnet has a net moment or is an antiferromagnet in 158 of 184, missed measured ordered moments by 0.3 μB on average, and gave an order to 10 of 11 that really have none. Its competing phases and elements may have used any of our builds. Put on one zero, their energies agreed within 0.13 meV per atom in nine of ten, but about one magnetic run in fifty ended in another state."}, "notes": ["The moments are spins alone, and a site's is that within a sphere whose radius is about 0.4 of its atom's shortest bond. That holds only a third to three quarters of a 4d or 5d ion's spin.", "The values with spin–orbit coupling rest on a further run, with no atom moved and the spins started along c. All the others leave it out.", "The gap in r²SCAN+U may be too narrow, but a U on Mo or W can also open a gap in a crystal that is really a metal."], "caution": "Some of these results are doubtful; see the notes after them.", "values": {"magnetic_order": "ferromagnetic", "kind_of_order_is_decided_in_this_method": false, "net_moment_μB_per_formula_unit": 3.0, "magnetisation_T": 0.21, "site_moments_μB": {"Mo": 1.76}, "with_spin_orbit": {"sizes_of_spin_moments_μB": {"Mo": 1.76}, "net_spin_moment_μB_per_formula_unit": 2.99}, "without_it_on_the_same_k_points": {"sizes_of_spin_moments_μB": {"Mo": 1.76}, "net_spin_moment_μB_per_formula_unit": 3.0}, "list_of_orders": [{"order": "parallel spins", "energy_meV_per_magnetic_atom": 0}, {"order": "spins opposed in half of the Mo–Mo pairs at 6.03 Å and none at 6.31 Å", "energy_meV_per_magnetic_atom": 0.1}, {"order": "spins opposed in all of the Mo–Mo pairs at 6.03 Å and none at 6.31 Å", "energy_meV_per_magnetic_atom": 0.1}, {"order": "spins opposed in 2/3 of the Mo–Mo pairs at 6.03 Å and 2/3 at 6.31 Å", "energy_meV_per_magnetic_atom": 0.1}]}, "structure": {"cell": {"a": 6.313, "c": 9.616}, "sites": [["Pb", "2c", "1/3", "2/3", 0.25], ["In", "2b", 0, 0, 0], ["Mo", "2d", "2/3", "1/3", 0.25], ["F", "12i", 0.0473, 0.3937, 0.637]], "relaxed_in": "r²SCAN+U (U = 2.7 eV on Mo)", "starting_structure": "a calculated one from the Alexandria database"}, "ground_state": {"method": "r²SCAN+U", "program": "dft", "energy_above_hull_meV_per_atom": 103}, "notes_on_the_results": {"notes": ["By their coarse meshes of k-points, the list's energies can be several meV off.", "The lowest orders that were compared lie within 1 meV per magnetic atom of each other, so in this method the crystal would order only below about 10 K, if at all, unless other pairs of spins couple more strongly.", "The lowest calculated mixture of competing phases rests on the fitted energy of Mo, with which that metal's compounds are usually off by 0.1 eV for each of its atoms, and seldom by over 0.3. Alloys and other metal-rich compounds of Mo are left out in r²SCAN+U, and one of them might lower the mixture.", "The magnetic order is undecided, since the lowest states are too close to rank with confidence. One of them has opposed spins and no net moment, and the values are for another.", "This is the lowest state found from seven collinear starts. The list's distances and energies, per Mo, are from rougher runs with fewer k-points, on the structure relaxed from parallel spins. The gap depends on the order: in r²SCAN+U and on the same k-points, another state, with opposed spins and no net moment, has a gap that is 0.18 eV wider. The list leaves out further states, from +0.2 up."]}}